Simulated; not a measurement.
{"formula": "La2CuSbS5", "space_group": "Ima2", "property": "dielectric response", "method": {"name": "r²SCAN perturbation theory, at 0 K", "program": "dft", "known_error": "In our tests against measurements, in r²SCAN, electronic permittivities over 5, in transition metals' compounds, were typically 16% too high (12 crystals)."}, "notes": ["Our six compounds of Cu had electronic permittivities 15 to 38% too high.", "The indices and the reflectance, at normal incidence, hold well below the gap and above the vibrations, and the polarisability is by Clausius and Mossotti's relation. A single permittivity is a mean over directions, and the single index and the reflectance follow from the mean electronic permittivity. The principal indices are listed lowest first, and the birefringence is their spread.", "Tensors have x along a and y in the plane of a and b, and a Born tensor is that of the atom at its site's listed position, with a row for each direction of the field. An element's sites are numbered in the structure's order.", "The listed frequencies are harmonic, at Γ and transverse, with each degenerate set given once. Stability away from Γ wasn't calculated.", "The values leave out spin–orbit coupling.", "The remaining notes are on the crystal's structure and ground state.", "r²SCAN puts Cu's and Ag's filled d levels too high, so such a compound's gap is typically 0.6 to 1.1 eV too narrow, and can close."], "caution": "Some of these results are doubtful; see the notes after them.", "structure": {"cell": {"a": 13.302, "b": 7.603, "c": 7.71}, "sites": [["La", "4a", 0, 0, 0], ["La", "4b", 0.25, 0.1372, 0.387], ["Cu", "4a", 0, 0, 0.5357], ["Sb", "4b", 0.25, 0.6766, 0.2217], ["S", "4b", 0.25, 0.5111, 0.4994], ["S", "8c", 0.1019, 0.6574, 0.8327], ["S", "8c", 0.1044, 0.1815, 0.6717]], "relaxed_in": "r²SCAN", "starting_structure": "a calculated one from the Materials Project"}, "values": {"static_permittivity": null, "electronic_permittivity": 9.72, "ionic_permittivity": null, "refractive_index": 3.12, "principal_refractive_indices": [3.056, 3.097, 3.2], "birefringence": 0.144, "reflectance_below_the_gap": 0.265, "electronic_polarisability_Å3_per_formula_unit": 34.6, "static_permittivity_tensor": null, "electronic_permittivity_tensor": [[10.2, 0, 0], [0, 9.59, 0], [0, 0, 9.34]], "born_charges_e": [{"site": "La1", "mean": 4.7, "tensor": [[4.8, -0.13, 0], [-0.05, 4.66, 0], [0, 0, 4.66]]}, {"site": "La2", "mean": 4.47, "tensor": [[3.84, 0, 0], [0, 4.86, -0.47], [0, -0.46, 4.7]]}, {"site": "Cu", "mean": 0.72, "tensor": [[1.02, -0.29, 0], [-0.35, 0.6, 0], [0, 0, 0.53]]}, {"site": "Sb", "mean": 3.84, "tensor": [[4.09, 0, 0], [0, 3.84, -1.37], [0, -1.62, 3.59]]}, {"site": "S1", "mean": -3.11, "tensor": [[-2.21, 0, 0], [0, -3.38, 0.57], [0, -0.3, -3.75]]}, {"site": "S2", "mean": -2.38, "tensor": [[-2.83, -0.45, 0.02], [-0.32, -2.38, -0.24], [0.14, -0.26, -1.92]]}, {"site": "S3", "mean": -2.93, "tensor": [[-2.93, 0.35, 0.02], [0.09, -2.91, 0.28], [-0.11, 0.27, -2.94]]}], "infrared_active_frequencies_cm-1": [22, 45, 52, 58, 61, 76, 77, 79, 97, 101, 102, 110, 124, 125, 127, 131, 142, 144, 145, 149, 152, 168, 178, 178, 181, 183, 187, 208, 213, 238, 238, 251, 290, 298, 298, 330, 331, 332, 346, 348], "permittivity_that_each_adds": null, "other_optical_frequencies_cm-1": [52, 72, 83, 89, 131, 160, 185, 212, 235, 299, 339], "highest_polar_longitudinal_frequency_cm-1": 354}, "ground_state": {"method": "r²SCAN", "program": "dft", "energy_above_hull_meV_per_atom": 2, "magnetic_order": "none"}, "notes_on_the_results": {"notes": ["The static permittivity is too unsure to count as a result. It rests on a polar vibration so soft, at 22 cm⁻¹, that a small error in the forces would change it by more than a fifth. As calculated, the static permittivity would be 190 along a, 35.6 along b and 27.5 along c, with a mean of 84.5. The polar vibrations' mean frequency, weighted by what each adds and taken over inverse squares, is only roughly 27 cm⁻¹.", "The lowest optical vibration's kinetic energy is 51% La, 35% S and 10% Cu, and the highest one's 97% S."]}, "run_times": {"this_property": ["r²SCAN DFPT Γ-point phonons, permittivity and Born charges with their ground state (18 atoms, 36 k-points, further k-points of its own for the field's response): 92 s on 16 vCPUs (AMD EPYC).", "r²SCAN DFPT Γ-point phonons with their ground state (18 atoms, 144 k-points): 2.6 min on 16 vCPUs (AMD EPYC).", "Together these used 66 vCPU-minutes."]}}